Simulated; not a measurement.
{"formula": "RbNpN2", "space_group": "C2/m", "property": "relaxed structure and formation energy", "method": {"name": "r²SCAN", "program": "dft", "known_error": "On compounds of Pa to Cm in our tests, with or without rVV10, it missed over 50 measured formation enthalpies by 0.07 to 0.08 eV per atom and 147 volumes by 2.2% on average."}, "notes": ["A learned potential took the relaxation's first steps, and DFT finished it. No distortion of lower symmetry was looked for, except any that an order of spins or orbitals brings, so the crystal may be unstable against one.", "The values with spin–orbit coupling rest on a further run, with no atom moved and the spins started along c. All the others leave it out. With Pa to Cm we haven't tested the coupling's effect on the formation energy against measurement, and it can differ much between functionals and between programs.", "The hull is built from a list of measured and predicted phases of these elements, in the same method. Most of those were relaxed by a learned potential and then loosely by DFT, which in a few left the potential's cell as it was.", "In our tests the cohesive energies of Th to Cm missed by up to 1 eV per atom.", "The formation energy is relative to bcc Rb, α-Np and N₂ molecules.", "Our list of phases has no other structure of this formula, so none was compared.", "A partly filled 5f shell has several states in r²SCAN, and a calculation can end in one that is up to 0.1 eV per atom above the lowest, with another gap and another ranking of the magnetic orders. An order of the 5f electrons can distort a crystal far more here than it really does: in our tests it strained a cubic one by 3.5%.", "The moments on neptunium are the spins alone, without the orbital moment, which opposes the spin and is usually as large or larger. The real moments on neptunium, and their order, may be quite different, or they may vanish.", "Neptunium has no stable isotope, so this crystal is radioactive.", "With spin–orbit coupling a gap in r²SCAN is usually too narrow, so it needn't be nearer the real one than the gap without.", "r²SCAN can choose the wrong magnetic order, or give one to a crystal that really has none."], "caution": "Some of these results are doubtful; see the notes after them.", "values": {"formation_energy_eV_per_atom": -1.08, "energy_above_hull_meV_per_atom": 0, "cohesive_energy_eV_per_atom": 4.75, "band_gap_eV": 0.81, "gap_is_direct": true, "least_direct_gap_eV": 0.81, "density_g_per_cm3": 7.82, "volume_Å3_per_atom": 18.62, "magnetic_order": "ferromagnetic", "kind_of_order_is_decided_in_this_method": false, "net_moment_μB_per_formula_unit": 2.0, "formation_energy_with_spin_orbit_eV_per_atom": -1.094, "band_gap_with_spin_orbit_eV": 0.61, "dimensions_of_bonding": 3, "is_polar": false, "nearest_neighbours_Å": {"Np–N": 1.98, "Rb–N": 3.05}, "neighbours": {"Rb": "6 N (2 at 3.05 and 4 at 3.09 Å)", "Np": "6 N (2 at 1.98 and 4 at 2.53 Å, the nearest two 180° apart) and 4 Np at 3.51 Å [NpN₆ octahedron, uneven bonds, angles 78 to 102°]", "N": "3 Np (1 at 1.98 and 2 at 2.53 Å) and 3 Rb (1 at 3.05 and 2 at 3.09 Å)"}, "shortest_distances_of_other_pairs_Å": {"Rb–Rb": 3.51, "Rb–Np": 3.91}, "lowest_mixture_of_other_formulas": [{"formula": "Np16N25", "space_group": "R3", "share_of_atoms": 0.641, "formation_energy_eV_per_atom": -1.52, "structure_is_by_analogy": true}, {"formula": "Rb", "share_of_atoms": 0.195}, {"formula": "RbN2", "space_group": "Cmcm", "share_of_atoms": 0.164, "formation_energy_eV_per_atom": -0.19, "structure_is_from": "Alexandria"}], "energy_above_that_mixture_meV_per_atom": -76}, "structure": {"cell": {"a": 5.905, "b": 3.784, "c": 6.833, "beta": 102.7}, "sites": [["Rb", "2a", 0, 0, 0], ["Np", "2d", 0, 0.5, 0.5], ["N", "4i", 0.2599, 0, 0.6607]], "relaxed_in": "r²SCAN", "before_relaxation": {"source": "a calculated one from the Alexandria database", "space_group": "R-3m", "cell": {"a": 3.534, "c": 20.074}, "sites": [["Rb", "3a", 0, 0, 0], ["Np", "3b", 0, 0, 0.5], ["N", "6c", 0, 0, 0.2164]]}}, "notes_on_the_results": {"notes": ["The crystal's relaxation began in space group R-3m with 4 atoms in the primitive cell, and didn't keep that symmetry.", "Through its 6 N, Np shares edges with 6 Np. That count leaves out Rb.", "The magnetic order is undecided, since the lowest states are too close to rank with confidence.", "The gap depends on the order: in r²SCAN and on the same k-points, another state, with opposed spins and no net moment, has a gap that is 0.43 eV wider.", "The band gap is direct, at the zone-boundary point k = (1, 0, 0). Both edges of the gap belong to the majority spin. r²SCAN puts the filled 5f levels of neptunium too high and the empty ones too low, so the real gap may be much wider than r²SCAN's. Here k is in the reciprocal axes of the conventional cell."]}, "run_times": {"relaxation_and_ground_state": ["The learned potential PET-OMat, first guess at the structure, which DFT may not use (4 atoms): 13 s on 4 vCPUs (AMD EPYC).", "r²SCAN single point, 10 runs: from 7 s (4 atoms, 500 k-points, light settings) to 69 s (8 atoms, 250 k-points, spin-polarised, light settings) on 4 vCPUs, summing to 4.8 min.", "r²SCAN single point, 11 runs (spin-polarised): from 18 s (8 atoms, 256 k-points, light settings) to 3.0 min (16 atoms, 400 k-points, light settings) on 16 vCPUs, summing to 11 min.", "r²SCAN relaxation (4 atoms, 578 k-points, spin-polarised, 7 steps): 86 s on 4 vCPUs (Intel Xeon).", "r²SCAN relaxation, 4 runs (spin-polarised): from 33 s (8 atoms, 135 k-points, 2 steps) to 2.9 min (8 atoms, 288 k-points, 6 steps) on 16 vCPUs (Intel Xeon), summing to 6.8 min.", "r²SCAN single point with band energies (4 atoms, 605 k-points, bands at 461 k-points, spin-polarised): 32 s on 16 vCPUs (Intel Xeon).", "r²SCAN single point with band energies, 3 runs (4 atoms, spin-polarised): from 24 s (147 k-points, bands at 14 k-points) to 66 s (605 k-points, bands at 30 k-points) on 4 vCPUs, summing to 2.0 min.", "r²SCAN+SOC single point with band energies (4 atoms, 147 k-points, bands at 14 k-points): 40 s on 4 vCPUs (AMD EPYC).", "r²SCAN+SOC single point with band energies (4 atoms, 147 k-points, with a search for the band edges over many further k-points): 33 s on 16 vCPUs (Intel Xeon).", "Together these used 5.6 vCPU-hours."]}}